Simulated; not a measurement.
{"formula": "SnCl2", "space_group": "Pnma", "property": "Mössbauer parameters", "of": {"nucleus": "119Sn"}, "method": {"name": "r²SCAN+rVV10", "program": "dft", "known_error": "In our tests its isomer shifts missed 27 measured ones by 0.12 mm/s on average, and its splittings were typically a quarter off, and too large for tin(II)."}, "notes": ["The parameters are for atoms at rest. Velocities are for the γ ray of 23.87 keV. The splitting has the sign of eQVzz, for the excited level's tabulated quadrupole moment Q of −132 mb (Stone, IAEA, INDC(NDS)-0833, 2021).", "The isomer shift is against CaSnO₃ or SnO₂, from the density at the nucleus by a straight line that is fitted to the measured shifts of 27 sites. How well it ranks similar crystals hasn't been tested.", "Spin–orbit coupling is left out, which can move the gradients at and beside Sn. In our tests it moved some heavy elements' by next to nothing, and Bi's in Bi₂Se₃ by over half.", "The remaining notes are on the crystal's structure and ground state.", "The gap of a halide in r²SCAN+rVV10 is typically 25 to 35% too narrow, by our tests."], "structure": {"cell": {"a": 7.827, "b": 4.316, "c": 9.304}, "sites": [["Sn", "4c", 0.2305, 0.25, 0.0708], ["Cl", "4c", 0.0226, 0.25, 0.8479], ["Cl", "4c", 0.143, 0.25, 0.4223]], "relaxed_in": "r²SCAN+rVV10", "starting_structure": "a measured one from the Crystallography Open Database"}, "values": {"sites": {"Sn": {"isomer_shift_mm_per_s": 4.12, "quadrupole_splitting_mm_per_s": 0.72, "Vzz_1e21_V_per_m2": -8.1, "asymmetry": 0.67, "Vzz_axis": "at 16° to its shortest bond (to Cl)"}}}, "ground_state": {"method": "r²SCAN+rVV10", "program": "dft", "energy_above_hull_meV_per_atom": 0, "magnetic_order": "none"}, "notes_on_the_results": {"notes": ["By Löwdin's projections, Sn's valence shell holds 1.94 s and 1.33 p electrons, of which the p orbital along the axis of Vzz holds 0.49 electrons, and the two across it 0.42 each on average. These counts move charge from anions to cations, so they compare only between sites with like neighbours, and to about 0.03 electron. In our tests an imbalance of under 0.2 electron followed the gradient poorly. In a few test crystals an s electron was worth about +3.6 mm/s of shift, and a p electron −0.4."]}, "run_times": {"this_property": ["r²SCAN+rVV10 single point with electric field gradients (12 atoms, 126 k-points): 14 s on 4 vCPUs (AMD EPYC).", "r²SCAN+rVV10 single point (12 atoms, 126 k-points): 21 s on 4 vCPUs (AMD EPYC).", "Together these used 2.3 vCPU-minutes."]}}